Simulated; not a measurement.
{"formula": "FrNaS", "space_group": "P4/nmm", "property": "relaxed structure and formation energy", "method": {"name": "r²SCAN+rVV10", "program": "dft", "known_error": "On compounds with a large volume per atom in our tests, it missed measured formation enthalpies by 0.06 eV per atom and volumes by 1.7% on average."}, "notes": ["A learned potential took the relaxation's first steps, and DFT finished it. No distortion of lower symmetry was looked for, except any that an order of spins or orbitals brings, so the crystal may be unstable against one.", "The values with spin–orbit coupling rest on a further run, with no atom moved. All the others leave it out.", "The hull is built from a list of measured and predicted phases of these elements, in the same method. Most of those were relaxed by a learned potential and then loosely by DFT, which in a few left the potential's cell as it was.", "Rough estimates, from structures that learned potentials relaxed, put some other structures of this formula higher, and DFT didn't calculate them.", "Nearly all the compounds of Fr from which the hull is built are copies of like elements' compounds, so a missing competing phase is likelier than usual.", "Francium has no stable isotope, so this crystal is radioactive.", "The gap in r²SCAN+rVV10 is typically 20 to 30% too narrow, by our tests."], "structure": {"origin_choice": 2, "cell": {"a": 4.8, "c": 7.976}, "sites": [["Fr", "2c", 0.25, 0.25, 0.351], ["Na", "2a", 0.75, 0.25, 0], ["S", "2c", 0.25, 0.25, 0.8138]], "relaxed_in": "r²SCAN+rVV10", "before_relaxation": {"source": "a guess, made by putting other elements into another crystal's structure, with its cell estimated from like compounds, by learned potentials and a fit to DFT's volumes", "space_group": "P4/nmm", "origin_choice": 2, "cell": {"a": 4.844, "c": 7.97}, "sites": [["Fr", "2c", 0.25, 0.25, 0.3506], ["Na", "2a", 0.75, 0.25, 0], ["S", "2c", 0.25, 0.25, 0.808]]}}, "values": {"formation_energy_eV_per_atom": -1.275, "energy_above_hull_meV_per_atom": 0, "band_gap_eV": 2.62, "gap_is_direct": false, "least_direct_gap_eV": 2.72, "density_g_per_cm3": 5.02, "volume_Å3_per_atom": 30.63, "magnetic_order": "none", "formation_energy_with_spin_orbit_eV_per_atom": -1.28, "band_gap_with_spin_orbit_eV": 2.56, "least_direct_gap_with_spin_orbit_eV": 2.66, "dimensions_of_bonding": 3, "is_polar": false, "nearest_neighbours_Å": {"Na–S": 2.82, "Fr–S": 3.64}, "neighbours": {"Fr": "5 S (4 at 3.64 and 1 at 3.69 Å) and 4 Na at 3.69 Å [1 more S at 4.29 Å]", "Na": "4 S at 2.82 Å [NaS₄ tetrahedron, angles 106 to 116°]", "S": "4 Na at 2.82 Å and 5 Fr (4 at 3.64 and 1 at 3.69 Å)"}, "shortest_distances_of_other_pairs_Å": {"Na–Na": 3.39}, "lowest_mixture_of_other_formulas": [{"formula": "Fr2S", "space_group": "Pnma", "share_of_atoms": 0.5, "formation_energy_eV_per_atom": -1.187, "structure_is_by_analogy": true}, {"formula": "Na2S", "space_group": "Fm-3m", "share_of_atoms": 0.5, "formation_energy_eV_per_atom": -1.271, "structure_is_from": "the Materials Project"}], "energy_above_that_mixture_meV_per_atom": -46}, "notes_on_the_results": {"notes": ["Through its 4 S, Na shares edges with 4 Na, and corners with 4 Na (Na–S–Na 116°). That count leaves out Fr.", "The formation energy is relative to bcc Fr (a calculated form, as the solid has never been made), bcc Na and orthorhombic S₈.", "The relaxed crystal is itself among the listed phases, one built by analogy with a form of CsNaS.", "No moments survive from a start with parallel spins.", "The band gap is indirect, from Z to Γ. The least direct gap lies at Γ."]}, "run_times": {"relaxation_and_ground_state": ["The learned potential PET-MAD, first guess at the structure, which DFT may not use (6 atoms): 18 s on 4 vCPUs (AMD EPYC).", "r²SCAN+rVV10 single point, 3 runs (6 atoms): from 13 s (36 k-points) to 37 s (75 k-points, spin-polarised) on 4 vCPUs (Intel Xeon), summing to 68 s.", "r²SCAN+rVV10 relaxation (6 atoms, 75 k-points, 6 steps): 59 s on 4 vCPUs (Intel Xeon).", "r²SCAN+rVV10 single point with band energies, 2 runs (6 atoms, 75 k-points): 17 s (bands at 13 k-points) and 22 s (bands at 59 k-points) on 4 vCPUs (Intel Xeon).", "r²SCAN+rVV10+SOC single point with band energies (6 atoms, 36 k-points, bands at 12 k-points): 47 s on 4 vCPUs (Intel Xeon).", "Together these used 15 vCPU-minutes."]}}